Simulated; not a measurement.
{"formula": "FrCaBr3", "space_group": "Pm-3m", "property": "spin–orbit splittings at the band edges", "method": {"name": "r²SCAN with spin–orbit coupling", "program": "dft", "known_error": "In our tests on 11 semiconductors with no atom heavier than tellurium, r²SCAN's split-off energies were typically 5% under the measured ones (in Carrier and Wei, arXiv:cond-mat/0403409), while its gaps are usually too narrow, and its spin splittings have had only one test against measurement (Sakano et al., arXiv:1205.3005)."}, "notes": ["The bands, and so the gap, were made self-consistent with spin–orbit coupling, with no atom moved.", "The crystal has an inversion, which with time reversal keeps every level twofold, so no band's spins are split.", "The remaining notes are on the crystal's structure and ground state.", "Nearly all the compounds of Fr from which the hull is built are copies of like elements' compounds, so a missing competing phase is likelier than usual.", "The gap of a halide in r²SCAN+rVV10 is typically 25 to 35% too narrow, by our tests."], "structure": {"cell": {"a": 5.674}, "sites": [["Fr", "1a", 0, 0, 0], ["Ca", "1b", 0.5, 0.5, 0.5], ["Br", "3c", 0, 0.5, 0.5]], "relaxed_in": "r²SCAN+rVV10", "starting_structure": "a guess, made by putting other elements into another crystal's structure, with its cell estimated from like compounds, by learned potentials and a fit to DFT's volumes"}, "values": {"r²SCAN_gap_without_the_coupling_eV": 5.09, "r²SCAN_gap_with_the_coupling_eV": 5.0, "valence_top_at": "R", "conduction_bottom_at": "Γ", "valence_split_off_energy_eV": 0.26, "valence_spin_splitting_meV": 0, "valence_spin_splitting_coefficient_α_eV_Å": 0, "conduction_spin_splitting_meV": 0, "conduction_spin_splitting_coefficient_α_eV_Å": 0}, "ground_state": {"method": "r²SCAN+rVV10", "program": "dft", "energy_above_hull_meV_per_atom": 0, "magnetic_order": "none"}, "notes_on_the_results": {"notes": ["Without the coupling, the valence edge at R is a threefold level. With it, the edge there is fourfold, counting spins, and a twofold level lies 265 meV lower, which is the split-off energy.", "Without the coupling, the conduction edge isn't a threefold level that lies clear of the other bands, so it gets no split-off energy."]}, "run_times": {"this_property": ["r²SCAN single point, 2 runs (5 atoms): 5 s (54 k-points) and 8 s (256 k-points) on 4 vCPUs (Intel Xeon).", "r²SCAN single point with band energies, 2 runs (5 atoms, 54 k-points): 6 s (bands at 4 k-points) and 9 s (bands at 28 k-points) on 4 vCPUs (Intel Xeon).", "r²SCAN+SOC single point with band energies (5 atoms, 54 k-points, with a search for the band edges over many further k-points): 38 s on 16 vCPUs (Intel Xeon).", "Together these used 12 vCPU-minutes."]}}